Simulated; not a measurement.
{"formula": "NaFeCl14", "space_group": "P1", "property": "electric field gradients and quadrupole couplings", "method": {"name": "r²SCAN+rVV10", "program": "dft", "known_error": "In our tests on 74 crystals, none a known magnet or with a U, 83 quadrupole couplings lay typically 10% from the measured ones, but small ones can be far off, and in four salts with nearly degenerate d orbitals Fe's Mössbauer splittings were mostly 1.6 to 3 times too large."}, "notes": ["The gradients are for atoms at rest. Vzz is the tensor's principal value of largest size. A coupling is the size of eQVzz/h, for the isotope's tabulated quadrupole moment Q (Stone, IAEA, INDC(NDS)-0833, 2021). A site's number counts its element's sites in the structure's order.", "The gradients are those of the magnetic state, whose order, uneven filling of the orbitals or slight distortion can give a site a gradient or an asymmetry that the structure's symmetry forbids. Where it makes a site's atoms differ, the largest is given. An NQR line leaves out the hyperfine field of that order, which would split it.", "The remaining notes are on the crystal's structure and ground state.", "Without a U, the gap in r²SCAN+rVV10 of a compound with moments on an open d shell can be several times too narrow.", "r²SCAN+rVV10 can choose the wrong magnetic order, or give one to a crystal that really has none."], "caution": "The crystal's structure or ground state is in some doubt; see the notes after the results.", "values": {"sites": {"Na": {"Vzz_1e21_V_per_m2": -0.62, "asymmetry": 0.09, "isotope": "23Na", "quadrupole_coupling_size_MHz": 1.57, "highest_NQR_line_MHz": 0.786}, "Fe": {"Vzz_1e21_V_per_m2": 3.09, "asymmetry": 0.62}, "Cl1": {"Vzz_1e21_V_per_m2": 50.5, "asymmetry": 0.14, "Vzz_axis": "towards a neighbouring Cl", "isotope": "35Cl", "quadrupole_coupling_size_MHz": 99.8, "highest_NQR_line_MHz": 50.1}, "Cl2": {"Vzz_1e21_V_per_m2": 54.5, "asymmetry": 0.04, "Vzz_axis": "towards a neighbouring Cl", "isotope": "35Cl", "quadrupole_coupling_size_MHz": 108, "highest_NQR_line_MHz": 53.9}, "Cl3": {"Vzz_1e21_V_per_m2": 33.0, "asymmetry": 0.11, "Vzz_axis": "towards a neighbouring Cl", "isotope": "35Cl", "quadrupole_coupling_size_MHz": 65.2, "highest_NQR_line_MHz": 32.6}, "Cl4": {"Vzz_1e21_V_per_m2": 19.0, "asymmetry": 0.23, "Vzz_axis": "towards a neighbouring Fe", "isotope": "35Cl", "quadrupole_coupling_size_MHz": 37.6, "highest_NQR_line_MHz": 19.0}, "Cl5": {"Vzz_1e21_V_per_m2": 51.5, "asymmetry": 0.02, "Vzz_axis": "towards a neighbouring Cl", "isotope": "35Cl", "quadrupole_coupling_size_MHz": 102, "highest_NQR_line_MHz": 50.8}, "Cl6": {"Vzz_1e21_V_per_m2": 52.9, "asymmetry": 0.07, "Vzz_axis": "towards a neighbouring Cl", "isotope": "35Cl", "quadrupole_coupling_size_MHz": 105, "highest_NQR_line_MHz": 52.3}, "Cl7": {"Vzz_1e21_V_per_m2": 54.9, "asymmetry": 0.04, "Vzz_axis": "towards a neighbouring Cl", "isotope": "35Cl", "quadrupole_coupling_size_MHz": 108, "highest_NQR_line_MHz": 54.2}, "Cl8": {"Vzz_1e21_V_per_m2": 57.0, "asymmetry": 0.0, "Vzz_axis": "towards a neighbouring Cl", "isotope": "35Cl", "quadrupole_coupling_size_MHz": 113, "highest_NQR_line_MHz": 56.3}, "Cl9": {"Vzz_1e21_V_per_m2": 19.5, "asymmetry": 0.39, "Vzz_axis": "towards a neighbouring Fe", "isotope": "35Cl", "quadrupole_coupling_size_MHz": 38.6, "highest_NQR_line_MHz": 19.8}, "Cl10": {"Vzz_1e21_V_per_m2": 34.3, "asymmetry": 0.02, "Vzz_axis": "along its bonds to Cl and Fe", "isotope": "35Cl", "quadrupole_coupling_size_MHz": 67.7, "highest_NQR_line_MHz": 33.9}, "Cl11": {"Vzz_1e21_V_per_m2": 19.9, "asymmetry": 0.3, "Vzz_axis": "towards a neighbouring Fe", "isotope": "35Cl", "quadrupole_coupling_size_MHz": 39.3, "highest_NQR_line_MHz": 19.9}, "Cl12": {"Vzz_1e21_V_per_m2": 19.2, "asymmetry": 0.51, "Vzz_axis": "towards a neighbouring Fe", "isotope": "35Cl", "quadrupole_coupling_size_MHz": 38.0, "highest_NQR_line_MHz": 19.8}, "Cl13": {"Vzz_1e21_V_per_m2": 55.8, "asymmetry": 0.05, "Vzz_axis": "towards a neighbouring Cl", "isotope": "35Cl", "quadrupole_coupling_size_MHz": 110, "highest_NQR_line_MHz": 55.1}, "Cl14": {"Vzz_1e21_V_per_m2": 56.3, "asymmetry": 0.04, "Vzz_axis": "towards a neighbouring Cl", "isotope": "35Cl", "quadrupole_coupling_size_MHz": 111, "highest_NQR_line_MHz": 55.7}}}, "structure": {"cell": {"a": 5.986, "b": 8.196, "c": 9.058, "alpha": 107.84, "beta": 98.67, "gamma": 96.68}, "sites": [["Na", "1a", 0, 0, 0], ["Fe", "1a", 0.6388, 0.6753, 0.6858], ["Cl", "1a", -0.217, 0.3416, 0.5302], ["Cl", "1a", 0.3271, 0.7813, 0.0871], ["Cl", "1a", 0.3898, 0.195, 0.9743], ["Cl", "1a", -0.0303, 0.8096, 0.6643], ["Cl", "1a", 0.0333, 0.3871, 0.1067], ["Cl", "1a", 0.2011, 0.1692, 0.3337], ["Cl", "1a", 0.6267, 0.9161, 1.227], ["Cl", "1a", 0.6908, 0.1903, 0.6561], ["Cl", "1a", 0.3402, 0.5172, 0.7031], ["Cl", "1a", 0.5393, -0.0546, 0.8165], ["Cl", "1a", 0.8236, 0.6439, 0.9051], ["Cl", "1a", 0.4916, 0.6538, 0.4448], ["Cl", "1a", 0.8384, 0.5106, 0.2554], ["Cl", "1a", 1.1091, 0.0076, 0.4513]], "relaxed_in": "r²SCAN+rVV10", "starting_structure": "a calculated one from the Alexandria database"}, "ground_state": {"method": "r²SCAN+rVV10", "program": "dft", "energy_above_hull_meV_per_atom": 104, "magnetic_order": "antiferromagnetic"}, "notes_on_the_results": {"notes": ["By Löwdin's projections, Cl13's p orbital along the axis of Vzz holds 1.06 electrons, and the two across it 1.97 each on average; Cl14's p orbital along the axis of Vzz holds 1.05 electrons, and the two across it 1.97 each on average; Cl8's p orbital along the axis of Vzz holds 1.05 electrons, and the two across it 1.98 each on average. These counts move charge from anions to cations, so they compare only between sites with like neighbours, and to about 0.03 electron. In our tests such counts followed large changes of a gradient, but not always those of about 10%.", "The remaining notes are on the crystal's structure and ground state.", "The crystal's relaxation moved far from the starting structure."]}, "run_times": {"this_property": ["r²SCAN+rVV10 single point with electric field gradients (32 atoms, 48 k-points, spin-polarised): 1.9 min on 16 vCPUs (Intel Xeon).", "r²SCAN+rVV10 single point (32 atoms, 48 k-points, spin-polarised): 2.3 min on 16 vCPUs (Intel Xeon).", "Together these used 68 vCPU-minutes."]}}